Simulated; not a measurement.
{"formula": "C12H11Fe2NO8S2", "space_group": "P-1", "property": "orbital make-up of the electronic states", "method": {"name": "r²SCAN+rVV10, with Löwdin's projections of the states", "program": "our DFT code", "known_error": "In our tests on 61 crystals, our DFT code and VASP agreed within 0.05 eV on a centre and 1 point on a share nine times in ten, but another choice of orbitals often changes a share by 10 to 60% of itself, and typically moves a centre by 0.1 eV, or by 0.3 for an early metal's d and 0.7 for a metal's p."}, "notes": ["Our DFT code projects the states on free atoms' orbitals, made orthogonal by Löwdin's method, and our own script averages over energy, so counts and shares are approximate.", "A shell's centre is the mean energy of the middle 80% of its filled states, over all its element's atoms, and its marks are the means around their 10% and 90% points. Its count includes its share of the bonds, so a formally empty shell has one too.", "What a shell has below the lowest energy that is counted, as in the 2s bands of N, O and F, is left out, so its count can be short.", "Energies are from the valence-band top, and states are counted down to −12 eV. A shell may have gaps between its marks, so its centre is a mean and needn't be a level. Weight in a distant band can pull a mark far out, and the centre too.", "The shares of the highest filled and the lowest empty state are means over any states that are degenerate with them. Those within 0.3 eV can differ, since a flatter band nearby can outweigh that state.", "The rest of the states lies in shells that aren't named, such as most elements' outer s, or in no orbital, as between the atoms. Most metals' empty p shells aren't projected on, so their neighbours' counts and shares take in part of that weight.", "The remaining notes are on the crystal's structure and ground state.", "In a crystal of molecules, the gap in r²SCAN+rVV10 was typically 35 to 45% narrower than by G₀W₀ in our tests."], "values": {"filled_shells": {"N 2p": {"electrons_per_atom": 3.2, "centre_eV": -4.48, "lower_mark_eV": -9.2, "upper_mark_eV": 0.0}, "H 1s": {"electrons_per_atom": 0.7, "centre_eV": -5.88, "lower_mark_eV": -9.8, "upper_mark_eV": -3.1}, "Fe 3d": {"electrons_per_atom": 6.9, "centre_eV": -2.4, "lower_mark_eV": -6.4, "upper_mark_eV": -1.0}, "C 2p": {"electrons_per_atom": 2.4, "centre_eV": -6.19, "lower_mark_eV": -8.6, "upper_mark_eV": -3.4}, "O 2p": {"electrons_per_atom": 4.4, "centre_eV": -6.28, "lower_mark_eV": -9.3, "upper_mark_eV": -2.1}, "S 3p": {"electrons_per_atom": 4.2, "centre_eV": -3.15, "lower_mark_eV": -6.7, "upper_mark_eV": -0.9}}, "shares_within_0.3_eV_of_the_valence_band_top_percent": {"N 2p": 40, "S 3p": 20, "Fe 3d": 18, "C 2p": 8, "H 1s": 6, "O 2p": 2, "the rest": 6}, "shares_within_0.3_eV_of_the_conduction_band_bottom_percent": {"Fe 3d": 49, "S 3p": 15, "C 2p": 12, "O 2p": 6, "H 1s": 1, "the rest": 16}, "shares_of_the_highest_filled_state_percent": {"N 2p": 39, "S 3p": 21, "Fe 3d": 18, "C 2p": 8, "H 1s": 6, "O 2p": 2, "the rest": 6}, "shares_of_the_lowest_empty_state_percent": {"Fe 3d": 49, "S 3p": 15, "C 2p": 12, "O 2p": 6, "H 1s": 1, "the rest": 17}}, "structure": {"cell": {"a": 7.348, "b": 11.269, "c": 11.708, "alpha": 117.9, "beta": 89.24, "gamma": 102.2}, "sites": [["N", "2i", 0.2343, 0.3303, 0.1796], ["H", "2i", 0.0375, 0.6355, 0.8171], ["H", "2i", 0.0437, 0.5531, 0.1284], ["H", "2i", 0.0451, 0.1622, 0.0401], ["H", "2i", 0.1157, 0.4064, 0.0106], ["H", "2i", 0.1314, 0.5024, 0.3026], ["H", "2i", 0.2739, 0.1365, 0.0489], ["H", "2i", 0.3358, 0.3312, 0.8481], ["H", "2i", 0.3624, 0.2545, 0.949], ["H", "2i", 0.4276, 0.1837, 0.7877], ["H", "2i", 0.4374, 0.4891, 0.3167], ["H", "2i", 0.5128, 0.3355, 0.2169], ["Fe", "2i", 0.0791, 0.2239, 0.4083], ["Fe", "2i", 0.3351, 0.1, 0.3183], ["C", "2i", 0.0746, 0.6779, 0.5963], ["C", "2i", 0.0786, 0.917, 0.5906], ["C", "2i", 0.1084, 0.4213, 0.2012], ["C", "2i", 0.1391, 0.31, 0.5779], ["C", "2i", 0.1382, 0.4855, 0.1124], ["C", "2i", 0.1673, 0.1866, 0.1056], ["C", "2i", 0.2263, 0.9303, 0.2873], ["C", "2i", 0.3829, 0.6347, 0.0767], ["C", "2i", 0.3957, 0.3768, 0.2666], ["C", "2i", 0.4221, 0.2791, 0.8752], ["C", "2i", 0.4663, 0.1403, 0.4625], ["C", "2i", 0.5079, 0.0711, 0.2091], ["O", "2i", 0.148, 0.822, 0.2674], ["O", "2i", 0.1773, 0.0115, 0.5919], ["O", "2i", 0.179, 0.6157, 0.5982], ["O", "2i", 0.1838, 0.3693, 0.6873], ["O", "2i", 0.2829, 0.6296, 0.9923], ["O", "2i", 0.3292, 0.5642, 0.1421], ["O", "2i", 0.3788, 0.9438, 0.8619], ["O", "2i", 0.4485, 0.8277, 0.4421], ["S", "2i", 0.0894, 0.0854, 0.195], ["S", "2i", 0.3731, 0.3297, 0.4011]], "relaxed_in": "r²SCAN+rVV10", "starting_structure": "a measured one from the Crystallography Open Database"}, "ground_state": {"method": "r²SCAN+rVV10", "program": "our DFT code", "energy_above_hull_meV_per_atom": 276, "magnetic_order": "none"}, "notes_on_the_results": {"notes": ["The remaining notes are on the crystal's structure and ground state.", "Its volume ends 5% smaller than in the measured structure from which it began. The calculation leaves out thermal and zero-point expansion."]}, "run_times": {"this_property": ["Our DFT code, r²SCAN+rVV10 single point with density of states (72 atoms, 36 k-points, 288-point k-mesh for the density of states): 11 min on 16 vCPUs (Intel Xeon)."]}}